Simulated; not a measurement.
{"formula": "ZrNiAuAl", "space_group": "P-6m2", "property": "electric field gradients and quadrupole couplings", "method": {"name": "r²SCAN", "program": "our DFT code", "known_error": "These runs use's own PAW data, which differ from the ground state's."}, "notes": ["The gradients are for atoms at rest. Vzz is the tensor's principal value of largest size. A coupling is the size of eQVzz/h, for the isotope's tabulated quadrupole moment Q (Stone, IAEA, INDC(NDS)-0833, 2021). A site's number counts its element's sites in the structure's order.", "Spin–orbit coupling is left out, which can move the gradients at and beside Au. In our tests it moved some heavy elements' by next to nothing, and Bi's in Bi₂Se₃ by over half.", "At Zr1, Zr2, Ni and Al, a coarser mesh of k-points may change the gradient by up to a quarter, or by 0.04 × 10²¹ V/m² where it is small."], "caution": "Some of these results are doubtful; see the notes after them.", "values": {"sites": {"Zr1": {"Vzz_1e21_V_per_m2": -6.89, "asymmetry": 0.0, "isotope": "91Zr", "quadrupole_coupling_size_MHz": 29.3, "highest_NQR_line_MHz": 8.8}, "Zr2": {"Vzz_1e21_V_per_m2": -7.74, "asymmetry": 0.0, "isotope": "91Zr", "quadrupole_coupling_size_MHz": 32.9, "highest_NQR_line_MHz": 9.88}, "Ni": {"Vzz_1e21_V_per_m2": 1.52, "asymmetry": 0.0, "isotope": "61Ni", "quadrupole_coupling_size_MHz": 5.95, "highest_NQR_line_MHz": 2.97}, "Au": {"Vzz_1e21_V_per_m2": -0.02}, "Al": {"Vzz_1e21_V_per_m2": 3.98, "asymmetry": 0.0, "isotope": "27Al", "quadrupole_coupling_size_MHz": 14.1, "highest_NQR_line_MHz": 4.24}}}, "structure": {"cell": {"a": 4.255, "c": 8.385}, "sites": [["Zr", "1a", 0, 0, 0], ["Zr", "1d", "1/3", "2/3", 0.5], ["Ni", "2g", 0, 0, 0.3354], ["Au", "2h", "1/3", "2/3", 0.1689], ["Al", "2i", "2/3", "1/3", 0.288]], "relaxed_in": "r²SCAN", "starting_structure": "a calculated one from the Open Quantum Materials Database"}, "ground_state": {"method": "r²SCAN", "program": "our DFT code", "energy_above_hull_meV_per_atom": 43, "magnetic_order": "none"}, "notes_on_the_results": {"notes": ["At Au, a coarser mesh of k-points changes the gradient by 98%.", "By Löwdin's projections in our DFT code, Au's d orbitals hold 9.48 electrons, and dxy + dx²−y² − (dxz + dyz)/2 − dz² is +0.01, with z along the axis of Vzz. These counts move charge from anions to cations, so they compare only between sites with like neighbours, and to about 0.03 electron. A positive imbalance makes Vzz more positive, but uneven p orbitals, which aren't counted, often outweigh it.", "The gradient at Au is less sure than the known error says. Those of linear gold(I) were 11 to 38% too small, and those of square-planar gold(III) up to 1.9 mm/s off, most of all where the measured one is near zero.", "The gradient at Ni is less sure than the known error says. In our repeats of gradients over 0.3 × 10²¹ V/m² that passed our other checks, our DFT code's and VASP's sizes differed by over a quarter at 17 of 48 sites of Ni, against 4% of the sites of most other elements.", "At Au the asymmetry comes out as 0.00, with Vzz along c (along its bonds to Au and Zr), and 197Au's coupling and highest NQR line as 0.253 and 0.126 MHz. Only Vzz is given as a value, and it shows only that the gradient is near zero, since in a metal so small a one may be mostly the k-mesh's noise."]}, "run_times": {"this_property": ["Our DFT code, r²SCAN single point with electric field gradients (8 atoms, 3,610 k-points): 2.3 min on 4 vCPUs (Intel Xeon).", "Our DFT code, r²SCAN single point with electric field gradients on a coarser k-mesh as a check (8 atoms, 1,800 k-points): 70 s on 4 vCPUs (Intel Xeon).", "Our DFT code, r²SCAN single point (8 atoms, 864 k-points): 47 s on 4 vCPUs (Intel Xeon).", "Together these used 17 vCPU-minutes."]}}